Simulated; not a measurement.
{"formula": "CaPd4", "space_group": "I4/m", "property": "optical response and colour of a metal", "method": {"name": "r²SCAN", "program": "dft", "known_error": "In our tests on 21 metals, its reflectance near 633 nm missed the measured one by 4 percentage points in the median, but by 19 to 28 in copper, TiN and AuAl₂, and in an earlier test by 38 in VN."}, "notes": ["The spectrum is that of independent particles, without local fields or spin–orbit coupling. The free electrons' damping isn't calculated, but taken as 0.1 eV. The transitions between bands are smeared by 0.1 eV, and their lifetimes, which would smooth peaks and dips, are left out.", "A reflectance is a flat surface's at normal incidence, and the colour is that of its mirror reflection in daylight. They and ε are means over polarisations. The film is free-standing and has that mean ε, and the sunlight is AM1.5G. The sphere is far smaller than the wavelength, and a value for a range is a mean over photon energy.", "The lowest plasmon is taken as the first energy at which ε₁ rises through zero with an ε₂ under 2, or under 5 if that zero is sharp. The strongest peak of energy loss can lie far higher. Over 8 eV ε₁ often grazes zero, so the plasmon can be many eV wide, and another zero could have counted. Its energy hasn't been tested against measurement."], "values": {"unscreened_plasma_energy_of_free_electrons_eV": 2.97, "least_unscreened_plasma_energy_over_polarisations_eV": 2.89, "polarisation_of_plasmon_and_onset": "none, as they are those of the mean ε", "lowest_plasmon_eV": 9.04, "interband_onset_eV": null, "reflectance_percent": {"450 nm": 52, "550 nm": 54, "633 nm": 55, "650 nm": 56}, "permittivity_at_633_nm": {"ε1": -2.1, "ε2": 19}, "interband_ε2": {"0.5 eV": 52, "0.75 eV": 44, "1 eV": 40, "1.25 eV": 34, "1.5 eV": 27, "2 eV": 18, "3 eV": 12, "5 eV": 5.0}, "plasmonic_quality_−ε1/ε2_at_633_nm": 0.11, "colour_CIELAB": {"L*": 79, "a*": -1, "b*": 2, "C*": 2}, "sunlight_absorbed_by_an_opaque_piece_percent": 42, "daylight_through_a_10_nm_film_percent": 24, "width_of_hyperbolic_range_eV": 0.0, "absorption_of_a_small_sphere_in_water_um2_per_um3": {"400 to 700 nm": 17, "700 to 1350 nm": 4.8}, "mean_interband_ε2_from_800_to_2500_nm": 39}, "structure": {"cell": {"a": 6.316, "c": 4.184}, "sites": [["Ca", "2a", 0, 0, 0], ["Pd", "8h", 0.1941, 0.4082, 0]], "relaxed_in": "r²SCAN", "starting_structure": "a calculated one from the Alexandria database"}, "ground_state": {"method": "r²SCAN", "program": "dft", "energy_above_hull_meV_per_atom": 58, "magnetic_order": "none"}, "notes_on_the_results": {"notes": ["The free electrons' plasma energy is 2.97 eV (3.0 across c and 2.9 along c). The mean ε₁ first rises through zero at 0.52 eV, but with an ε₂ of 57 that is too damped to count as a plasmon. The lowest zero that is sharp, or has little loss, is the plasmon at 9.04 eV.", "Up to 8 eV, the mean ε₂ of the transitions between bands has a local peak of 4.4 at 6.0 eV. It is already over 1 at 0.3 eV, the lowest energy that is looked at, so no onset is given. A clear window, in which it stays under 1 just above the plasmon, is looked for only where the plasmon lies under 5 eV.", "At 633 nm, depending on the polarisation, it reflects 53% across c and 59% along c, a contrast of 7 points by the unrounded values.", "The absorption of a small sphere of it in water has no strong, clear peak between 0.5 and 5 eV, but rises to 98 μm² per μm³ by 5 eV. The sphere's plasmon needs ε₁ near −3.5 and a small ε₂.", "From 5.55 eV to 6.08 eV, ε₁ is negative for one polarisation and positive for another, and that is the widest of several such stretches. But to count as hyperbolic it has to be larger in size than ε₂ in both, and no such range is 0.05 eV wide. Within that stretch it comes nearest at 5.67 eV, where ε is −0.51 + 3.6i across c and 0.49 + 3.6i along c."]}, "run_times": {"this_property": ["r²SCAN single point with independent-particle optics (5 atoms, 768 k-points, 384-point k-mesh for the optics, 93 bands, k·p interpolation between the k-points): 74 s on 4 vCPUs (AMD EPYC)."]}}